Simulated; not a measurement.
{"what": "Modifying a surface, as before an etch: added HCl, on bare tetragonal SrTiO₃(001), TiO₂-ended", "coverage": "6 HCl molecules in the cell, which is 5.0 per nm², or 3/2 for each (1×1) cell of the unreconstructed face (a tetragonal cell, with twice the cubic one's area)", "series": "The coverage changes, through 1, 3, 6, 9, 12 and 18 in the cell.", "method": "Plane-wave PAW DFT in our DFT code, with a smooth cutoff centred on 570 eV, a Γ-centred 2×2 mesh, a dipole correction, and Gaussian smearing of 0.02 eV, extrapolated to zero. Slabs and gases were relaxed in r²SCAN+rVV10. RPBE, rev-vdW-DF2 and HSE06 are single points on the r²SCAN+rVV10 structures and lattice, and of those only rev-vdW-DF2 has dispersion. The cell keeps the untreated lattice, so a modified layer can be strained. Energies have no zero-point, thermal or spin–orbit terms, and none is a barrier. Each slab's energy had a search for lower electronic states, spin-polarised ones included (a lighter one in HSE06). Each gas is the lowest of a few shapes, in each functional's own lowest spin, which needn't be the measured ground state.", "starting_surface": "Sr₁₆Ti₂₄O₆₄, over 121.1 Å². The slab was cut from the bulk crystal, with 5 planes, of which the lowest 2 are held. Its back is bare and relaxed. This slab is the plain cut of the crystal's low-temperature form, and leaves out any reconstruction of the real face.", "search": "Basin hopping with short anneals, on the learned potentials PET-MAD-XS and PET-MAD-S (1.6), which have no spin, tried 13,242 structures, with the added atoms on the surface, in its bonds and beneath it. From the lowest, 200 more were tried on another learned potential. The lowest structures at a lower coverage (repeated at other sites), at a neighbouring coverage (after a further search) and with other added elements were also tried here, first on a learned potential. The structure shown was missed by this coverage's own search, and found by a further search from a neighbouring coverage's lowest. The surface's own atoms could move, but none was added or lost. A structure didn't count if a molecule had come off (but for a hydride that hydrogen bonds hold), if two like added atoms had bonded, if one lay among the held atoms, or if it stood over 6 Å above the starting top. DFT calculated 24 of them and relaxed 18, with PET-MAD-S choosing the optimiser's steps. The lowest in this cell needn't be the real surface's form, nor one that it can reach.", "known_errors": "This surface's values haven't been checked against measurements. On elemental metals, r²SCAN+rVV10 overbound 14 measured adatoms by a mean 12% of their bonds (0.41 eV), and RPBE erred by 5%. Against nine measured enthalpies of reactions among main-group gases, the bare electronic energies were off by a mean 2% (0.16 eV) in r²SCAN+rVV10, 8% in RPBE, 5% in rev-vdW-DF2 and 2% in HSE06. Against four of tungsten's fluorides, which also lack spin–orbit coupling, r²SCAN+rVV10 overbound by a mean 7% (0.9 eV). Removal energies haven't been checked against measurements, and aren't etch rates. They can jump by several eV between coverages, with how well the hole heals. Of about 1,600 whose remaining atoms another calculation also reached, a fifth were over 10% lower with the rest in its lowest known form. RPBE's removal energies can be far below the others'. In one test each on Si, TiN and HfO₂, relaxing the slabs in RPBE at its own volume raised them by 1, 5 and 19% (up to 0.65 eV), which closed under a fifth of that difference. A second search, twice as hard and from another seed, ended over 0.05 eV a cell above or below the first in 3 of 78 plain overlayers, and in 33 of 76 rebuilt layers. Those 33 differed by a median 3% of the mean reaction energy (0.04 eV), and four by over 10%. On the same structures and one k-point, VASP differed from our DFT code by a mean 0.7% in both 173 reaction energies (0.01 eV) and 100 removal energies (0.03 eV). Lower structures can still have been missed. A rebuilt layer's shift of levels depends on the structure that its search ended in, which all the methods share. In 76 such layers a second search moved it by a mean 22% (0.24 eV) in r²SCAN+rVV10, and by up to 2 eV, with a change of sign. It moved 78 plain overlayers' shifts by a mean 4%, and seven of those by 0.05 to 0.5 eV.", "lowest_structure_in_r²SCAN+rVV10": "Back bonds broken in the cell: 10. Added atoms that lie beneath a neighbour, other than H on N, O or a halogen: 0. Atoms other than H, N, O, S and halogens that lie over 1.2 Å from the starting places that they best match: 2 Sr (up to 3.9 Å; 2 lifted by over 1.5 Å, and at most 3.9). Still whole: 0 of the 6 HCl.", "reaction_energies_eV (negative is downhill)": [{"reaction": "HCl(g) → HCl(surface, split or whole)", "mean_from_the_starting_surface": {"r²SCAN+rVV10": -1.78, "RPBE": -1.28, "rev-vdW-DF2": -1.58, "HSE06": -1.62}, "methods_on_its_sign": "they agree", "mean_from_3_to_6_in_the_cell": {"r²SCAN+rVV10": -1.73, "RPBE": -1.36, "rev-vdW-DF2": -1.52, "HSE06": -1.62}}], "taking_off_an_atom": {"about": "The energy to take one atom of the surface into the gas, alone or with ligands from within 5 Å. PET-MAD-S ranked up to 12 unlike atoms that have enough within that reach, mostly with only their own and the nearest others, and DFT relaxed what the easiest of those left behind. That had no further search, so each value is an upper bound on its reaction's energy in this cell. A lone atom was taken from a modified site. Bonds and moves are net changes, since a like atom can drop into the hole. Only these products were tried.", "from_this_surface": [{"leaves_as": "SrCl₂(g)", "its_unpaired_electrons_in_r²SCAN+rVV10": 0, "energy_eV": {"r²SCAN+rVV10": 4.41, "RPBE": 2.36, "rev-vdW-DF2": 3.98, "HSE06": 3.42}, "methods_on_the_sign": "they agree", "bonds_cut": {"Sr–O": 3, "Sr–Cl": 2, "Ti–Cl": 2}, "its_ligands": "It had 2 of its 2 ligands already.", "atoms_tried": 1, "largest_move_of_the_rest_Å": 0.24}, {"leaves_as": "TiCl₄(g)", "its_unpaired_electrons_in_r²SCAN+rVV10": 0, "energy_eV": {"r²SCAN+rVV10": 7.11, "RPBE": 3.5, "rev-vdW-DF2": 6.15, "HSE06": 5.48}, "methods_on_the_sign": "they agree", "bonds_cut": {"Ti–O": 5, "Sr–Cl": 5, "Ti–Cl": 3}, "net_bonds_gained_by_the_rest": {"Sr–O": -1}, "its_ligands": "It had 1 of its 4 ligands, and took 3 from other atoms.", "atoms_tried": 2, "largest_move_of_the_rest_Å": 1.11, "with_the_rest_in_its_lowest_known_form": {"about": "Another calculation reached a lower structure of the remaining atoms, by taking TiCl₄ off the surface with added HCl (6 in the cell), in another structure of that surface. Getting there from this one may take several hops, which weren't calculated.", "energy_eV": {"r²SCAN+rVV10": 6.02, "RPBE": 4.0, "rev-vdW-DF2": 5.24, "HSE06": 5.2}}}, {"leaves_as": "H₂O(g)", "its_unpaired_electrons_in_r²SCAN+rVV10": 0, "energy_eV": {"r²SCAN+rVV10": 1.73, "RPBE": 0.9, "rev-vdW-DF2": 1.49, "HSE06": 1.37}, "methods_on_the_sign": "they agree", "bonds_cut": {"Sr–O": 1, "Ti–O": 2, "O–H": 1}, "net_bonds_gained_by_the_rest": {"Ti–Cl": 1, "Sr–Cl": -1}, "its_ligands": "It had 1 of its 2 ligands, and took 1 from other atoms.", "atoms_tried": 7, "largest_move_of_the_rest_Å": 2.38, "with_the_rest_in_its_lowest_known_form": {"about": "Another calculation reached a lower structure of the remaining atoms, by taking H₂O off the surface with added HCl (6 in the cell), in another structure of that surface. Getting there from this one may take several hops, which weren't calculated.", "energy_eV": {"r²SCAN+rVV10": 1.63, "RPBE": 2.28, "rev-vdW-DF2": 1.48, "HSE06": 1.87}}}]}, "the_modified_layer": {"about": "All in r²SCAN+rVV10, as means over each group. For the surface's own atoms, two numbers are the values before and after the modification. Bonds are judged by distance. A back bond joins two of the starting surface's atoms, other than H and terminal groups, and counts as broken once it's 25% longer or another atom has gone into it. ICOHP (more negative for a stronger covalent bond, and not a bond energy) and the bond order ICOBI come from our DFT code's own, still provisional projection, and compare only between bonds of the same elements. Bader's charges are left out where their basins are in doubt. Löwdin's depend on the projection, and show only trends. An H on an anion can lie near enough to Sr to count as bonded to it, here and in the removals, which is only a contact.", "added_atoms": [{"atoms": "4 Cl, bonded to 1 Sr and 1 Ti", "height_over_those_Å": 1.41, "Bader_charge_e": -0.72, "Löwdin_charge_e": -0.54, "Cl–Ti": {"length_Å": 2.46, "ICOHP_eV": -2.84, "ICOBI": 0.5}, "Cl–Sr": {"length_Å": 2.885, "ICOHP_eV": -0.95, "ICOBI": 0.13}}, {"atoms": "2 Cl, bonded to 2 Sr and 1 Ti", "height_over_those_Å": 1.26, "Bader_charge_e": -0.77, "Löwdin_charge_e": -0.64, "Cl–Sr": {"length_Å": 2.811, "ICOHP_eV": -1.03, "ICOBI": 0.13}, "Cl–Ti": {"length_Å": 2.701, "ICOHP_eV": -1.67, "ICOBI": 0.27}}, {"atoms": "6 H, bonded to 1 O", "height_over_those_Å": 0.66, "Bader_charge_e": 0.6, "Löwdin_charge_e": 0.4, "H–O": {"length_Å": 0.97, "ICOHP_eV": -9.39, "ICOBI": 0.78}}], "lowest_and_highest_added_atom_over_the_starting_top_Å": [0.85, 2.57], "mean_distance_to_the_nearest_like_added_atom_Å": {"H": 3.65, "Cl": 3.85}, "the_surface's_atoms": [{"atoms": "6 O, bonded to 1 H of the added atoms", "rise_Å": 0.22, "Bader_charge_e": [-1.25, -1.3], "change_of_Löwdin_charge_e": 0.02, "back_bonds_an_atom": {"before": 4.0, "kept": 3.7, "broken": 0.3}, "kept_back_bonds": {"to": "Sr, Ti", "length_Å": [2.273, 2.461], "ICOHP_eV": [-2.84, -1.71], "ICOBI": [0.44, 0.226]}}, {"atoms": "2 lifted Sr, bonded to 4 Cl of the added atoms", "rise_Å": 3.86, "Bader_charge_e": [1.62, 1.63], "change_of_Löwdin_charge_e": -0.02, "back_bonds_an_atom": {"before": 8.0, "kept": 4.0, "broken": 4.0}, "kept_back_bonds": {"to": "O", "length_Å": [2.672, 2.778], "ICOHP_eV": [-0.63, -0.45], "ICOBI": [0.073, 0.054]}}, {"atoms": "6 Ti, bonded to 1 Cl of the added atoms", "rise_Å": 0.02, "Bader_charge_e": [2.29, 2.3], "change_of_Löwdin_charge_e": -0.02, "back_bonds_an_atom": {"before": 5.0, "kept": 5.0}, "kept_back_bonds": {"to": "O", "length_Å": [1.929, 1.967], "ICOHP_eV": [-4.84, -4.57], "ICOBI": [0.776, 0.705]}}], "broken_back_bonds_in_the_cell": 10}, "levels_eV": {"about": "The edges are the highest filled and lowest empty levels on the mesh, from the vacuum over the top face. The whole slab's are often states of its untreated back, so the upper half's take only levels with a third or more of their weight above about the starting slab's middle, and can jump by 1 eV or more as a level crosses that share. They are a thin slab's, which may be surface states, and aren't the bulk's ionisation energy or electron affinity.", "edges": {"r²SCAN+rVV10": {"before": {"whole_slab": [-5.5, -3.78], "upper_half": [-5.5, -3.78]}, "after": {"whole_slab": [-6.42, -4.75], "upper_half": [-7.15, -4.75]}}, "HSE06": {"before": {"whole_slab": [-6.16, -3.3], "upper_half": [-6.16, -3.3]}, "after": {"whole_slab": [-7.1, -4.3], "upper_half": [-7.8, -4.3]}}}, "rise_of_the_vacuum_level_over_the_held_atoms'_potential": {"r²SCAN+rVV10": 0.91, "RPBE": 0.99, "rev-vdW-DF2": 0.84, "HSE06": 0.94}}, "other_structures": {"others_that_r²SCAN+rVV10_relaxed_to_within_0.01_to_0.2_eV_a_cell": 3, "some_with_other_sites_or_bonds (which needn't be the next lowest)": [{"r²SCAN+rVV10_energy_above_this_one_eV_a_cell": 0.23, "added_atoms": "6 H bonded to 1 O; 4 Cl bonded to 1 Ti; 2 Cl bonded to 2 Ti. Broken bonds of the surface's own: 6."}, {"r²SCAN+rVV10_energy_above_this_one_eV_a_cell": 0.73, "added_atoms": "6 Cl bonded to 1 Ti; 6 H bonded to 1 O. Broken bonds of the surface's own: 0."}]}, "structure": {"about": "Relaxed in r²SCAN+rVV10, in Cartesian Å, and without its 40 deepest atoms.", "cell": [[11.005, 0.0, 0.0], [0.0, 11.005, 0.0], [0.0, 0.0, 27.0]], "added": ["Cl 5.62 5.57 12.36", "Cl 0.12 5.57 12.36", "Cl 8.27 8.21 12.21", "Cl 2.77 8.21 12.21", "Cl 8.28 2.50 12.17", "Cl 2.78 2.50 12.17", "H 10.59 8.82 10.67", "H 5.09 8.82 10.67", "H 4.90 3.34 10.64", "H 10.40 3.34 10.64", "H 7.77 10.39 10.64", "H 2.27 10.39 10.64"], "others": ["Sr 2.88 5.36 11.81", "Sr 8.38 5.36 11.81", "O 10.09 9.33 10.02", "O 4.59 9.33 10.02", "O 4.39 3.87 10.01", "O 9.90 3.87 10.01", "O 7.26 9.94 9.95", "O 1.76 9.94 9.95", "O 1.57 4.27 9.89", "O 7.07 4.27 9.89", "O 9.51 6.66 9.85", "O 4.01 6.66 9.85", "Ti 8.30 8.04 9.75", "Ti 2.80 8.04 9.75", "O 6.74 7.06 9.75", "O 1.24 7.06 9.75", "Ti 2.58 2.73 9.74", "Ti 8.08 2.73 9.74", "O 9.49 1.13 9.67", "O 3.99 1.13 9.67", "O 1.18 1.53 9.66", "O 6.68 1.53 9.66", "Ti 5.63 5.57 9.65", "Ti 0.12 5.57 9.65", "Ti 10.95 0.11 9.64", "Ti 5.45 0.11 9.63", "O 8.34 8.42 7.92", "O 2.84 8.42 7.92", "O 8.29 2.75 7.88", "O 2.78 2.75 7.88", "O 0.01 10.83 7.87", "O 5.51 10.83 7.87", "O 5.49 5.45 7.87", "O 10.99 5.45 7.87", "Sr 10.92 2.83 7.75", "Sr 5.41 2.83 7.75", "Sr 10.99 8.20 7.72", "Sr 5.49 8.20 7.72", "Sr 2.71 0.01 7.70", "Sr 8.21 0.01 7.70", "O 4.18 1.39 5.95", "O 9.69 1.39 5.95", "O 6.92 1.36 5.94", "O 1.41 1.36 5.94", "Ti 8.17 2.84 5.93", "Ti 2.67 2.84 5.93", "Ti 2.70 8.17 5.92", "Ti 8.20 8.17 5.92", "Ti 10.92 5.49 5.90", "Ti 5.42 5.49 5.90", "O 6.88 9.60 5.89", "O 1.38 9.60 5.89", "O 1.39 6.89 5.88", "O 6.89 6.89 5.88", "O 9.63 9.66 5.86", "O 4.13 9.66 5.86", "O 9.71 6.95 5.85", "O 4.20 6.95 5.85", "Ti 5.44 10.99 5.84", "Ti 10.95 10.99 5.84", "O 6.82 4.08 5.83", "O 1.32 4.08 5.83", "O 9.65 4.12 5.82", "O 4.14 4.12 5.82"]}, "run_times": ["r²SCAN+rVV10 relaxation of the starting surface in our DFT code, with other functionals' single points (104 atoms): 1,175 s on 16 vCPUs (Intel Xeon).", "r²SCAN+rVV10 relaxations of a gas in our DFT code, with other functionals' single points, 4 runs (2 to 5 atoms): 163 to 800 s each on 8 vCPUs (AMD EPYC).", "relaxations with the treatment undone, on the learned potential PET-MAD-S (1.6): 36 s on 16 vCPUs (AMD EPYC 9755).", "HSE06 single points in our DFT code, from r²SCAN+rVV10's states, 2 runs (104 to 116 atoms): 51 to 179 s each on one H100.", "basin hopping on the learned potentials PET-MAD-XS and PET-MAD-S (1.6), 3 runs (116 atoms): 3,015 to 3,051 s each on 16 vCPUs (AMD EPYC).", "random changes to structures, with no calculation: 9 s on 4 vCPUs (AMD EPYC).", "relaxations with a learned potential, and not DFT, 5 runs (116 atoms): 2 to 15 s each on one shared H100.", "r²SCAN+rVV10 relaxations of a coverage's candidates in our DFT code, with other functionals' single points, 2 runs (116 atoms): 1,490 to 2,349 s each on 16 vCPUs (AMD EPYC, Intel Xeon 6975P-C).", "r²SCAN+rVV10 relaxations of the surfaces that products leave behind, in our DFT code, with other functionals' single points (111 atoms): 4,031 s on 16 vCPUs (AMD EPYC 9755)."]}